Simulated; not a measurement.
{"formula": "Ba3CrO5", "space_group": "I4/mcm", "property": "magnetic ground state among collinear orders", "method": {"name": "r²SCAN+U (U = 1 eV on Cr)", "program": "dft", "known_error": "On oxides and halides with a U in our tests, it told rightly whether a magnet has a net moment or is an antiferromagnet in 158 of 184, missed measured ordered moments by 0.3 μB on average, and gave an order to 10 of 11 that really have none."}, "notes": ["The moments are spins alone, and a site's is that within a sphere whose radius is about 0.4 of its atom's shortest bond.", "In our tests on oxides, the gap in r²SCAN with a U missed measured ones by 0.5 eV on average, and was about as often too wide as too narrow."], "caution": "Some of these results are doubtful; see the notes after them.", "values": {"magnetic_order": "antiferromagnetic", "kind_of_order_is_decided_in_this_method": true, "net_moment_μB_per_formula_unit": 0.0, "site_moments_μB": {"Cr": [1.49, -1.49]}, "list_of_orders": [{"order": "the ground state's order (spins opposed in all of the Cr–Cr pairs at 5.15 Å and all at 5.86 Å)", "energy_meV_per_magnetic_atom": -1.3}, {"order": "spins opposed in half of the Cr–Cr pairs at 5.15 Å and all at 5.86 Å", "energy_meV_per_magnetic_atom": -0.6}, {"order": "spins opposed in half of the Cr–Cr pairs at 5.15 Å and half at 5.86 Å", "energy_meV_per_magnetic_atom": -0.3}, {"order": "spins opposed in none of the Cr–Cr pairs at 5.15 Å and all at 5.86 Å", "energy_meV_per_magnetic_atom": -0.1}, {"order": "parallel spins", "energy_meV_per_magnetic_atom": 0}]}, "structure": {"cell": {"a": 7.285, "c": 11.722}, "sites": [["Ba", "4a", 0, 0, 0.25], ["Ba", "8h", 0.1799, 0.6799, 0], ["Cr", "4b", 0, 0.5, 0.25], ["O", "4c", 0, 0, 0], ["O", "16l", 0.1358, 0.6358, 0.3424]], "relaxed_in": "r²SCAN+U (U = 1 eV on Cr)", "starting_structure": "a calculated one from the Materials Project"}, "ground_state": {"method": "r²SCAN+U", "program": "dft", "energy_above_hull_meV_per_atom": 0}, "notes_on_the_results": {"notes": ["By their coarse meshes of k-points, the list's energies can be several meV off.", "Spins are opposed in all of the Cr–Cr pairs at 5.15 Å and in all at 5.86 Å. The spins form alternating (101) layers, 3.1 Å apart.", "This is the lowest state found from eight collinear starts. The list's distances and energies, per Cr, are from rougher runs with fewer k-points, on the structure relaxed from parallel spins. With the full k-points, and relaxed only where that promised a gain, this state lies 1.3 meV per Cr below parallel spins. The list leaves out further states, from +0.1 up.", "The electrons with a U may settle in several states, and this is the lowest that a search found in this cell."]}}